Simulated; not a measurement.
{"formula": "ZrTiO4", "space_group": "I4_1/a", "property": "large polarons", "method": {"name": "r²SCAN, by Fröhlich's model and Feynman's solution of it, from the band masses, the Born charges and the vibrations at Γ", "program": "dft", "known_error": "In our tests on six simple semiconductors and halides, the electrons' coupling lay within 20% of the value that follows from measurements in five (listed by Devreese, arXiv:cond-mat/0004497) and was half of it in CuCl (whose measured phonon we took from memory), and holes, edges of d or f bands and compounds of Pb, Bi or Po weren't tested."}, "notes": ["Masses are in electron masses, at the polar phonons' energy from each band edge, and α is the Fröhlich coupling. The model leaves out short-range forces, which can trap a carrier whatever its α.", "Here k is in the reciprocal vectors of the cell that is given.", "The remaining notes are on the crystal's structure and ground state.", "In a wide-gap oxide of Ti, V, Nb, Ta, Mo or W, the gap in r²SCAN is typically 0 to 15% below the measured edge of absorption, by our tests."], "caution": "Some of these results are doubtful; see the notes after them.", "values": {"electron_frohlich_coupling": 4.25, "electron_polaron_binding_meV": 337, "electron_polaron_mass_m_e": null, "hole_frohlich_coupling": 2.96, "hole_polaron_binding_meV": 232, "hole_polaron_mass_m_e": 4.6, "mean_longitudinal_polar_phonon_meV": 75}, "structure": {"origin_choice": 2, "cell": {"a": 4.961, "c": 10.485}, "sites": [["Zr", "4a", 0, 0.25, 0.125], ["Ti", "4b", 0, 0.25, 0.625], ["O", "16f", 0.1858, 0.0157, 0.2888]], "relaxed_in": "r²SCAN", "starting_structure": "a calculated one from the Alexandria database"}, "ground_state": {"method": "r²SCAN", "program": "dft", "energy_above_hull_meV_per_atom": 13, "magnetic_order": "none"}, "notes_on_the_results": {"notes": ["ε∞ is 5.51 and ε₀ is 29.9, and 1/ε∞ − 1/ε₀, as a mean over directions, is 0.147. The longitudinal polar modes that screen most lie between 38 and 104 meV.", "Electrons, at a point near k = (0.45, 0.53, 0): the conductivity mass is 2.8, and α uses ⟨√m⟩² = 4.3. Summed over the polar modes, α is 4.25, and with a mean phonon of 75 meV the length √(ħ/2mω) is 3.5 Å. The polaron is bound by 337 meV, and its mass is 16. With the band's anisotropy, the coupling adds to the polaron's mass, to first order, as α = 6.13 would in a round band. By direction and band, the masses run from about 1.8 to 53 or more, so one mass stands for them only roughly. The polaron's mass counts as no value, since at so strong a coupling it rises steeply with any error in α, and the carrier may trap itself. Another valley at a point near k = (0, 0, 0.78), 0.12 eV further from the gap, is left out.", "Holes, at the zone-boundary point k = (0, 0, 1): the conductivity mass is 2.4, and α uses ⟨√m⟩² = 2.1, over 2 bands. Summed over the polar modes, α is 2.96, and with a mean phonon of 75 meV the length √(ħ/2mω) is 4.9 Å. The polaron is bound by 232 meV, and its mass is 4.6. The bands' mixing, which is left out, would make the polaron heavier. By direction and band, the masses run from about 1.4 to 5.3 or more, so one mass stands for them only roughly. So heavy a carrier, with so short a length, may really be a small polaron, which this model doesn't describe.", "Each band within 0.12 eV of an edge is calculated out to 0.4 Å⁻¹ from it, and interpolated smoothly between the calculated directions. The conductivity mass is from the carriers' mean squared speed in those bands, by Boltzmann's weights. Their kT is set to two fifths of the phonons' energy, so that a parabolic band's current would be carried at that energy.", "For the coupling and the range of masses, a band is taken as a parabola in each direction, which understates α and the polaron's mass where it flattens further out. Where it doesn't reach the phonons' energy, the parabola is fitted where it comes nearest to that, and is rough. In the coupling, a split-off band counts by its Boltzmann factor at 300 K, or is left out if it's over 0.04 eV away and flat in some direction. A polaron's mass is the conductivity mass times the factor that Feynman's whole solution gives for the ellipsoid that best fits its band.", "The remaining notes are on the crystal's structure and ground state.", "Another structure of this formula, one from Alexandria in space group P2/c, lies 8 meV per atom below the crystal."]}, "run_times": {"this_property": ["r²SCAN DFPT Γ-point phonons, permittivity and Born charges with their ground state (12 atoms, 75 k-points, further k-points of its own for the field's response): 12 s on 16 vCPUs (AMD EPYC).", "r²SCAN single point with band energies (12 atoms, 75 k-points, bands at 196 k-points): 10 s on 16 vCPUs (AMD EPYC).", "r²SCAN single point with band energies, 5 runs (12 atoms, 75 k-points): from 4 s (bands at 1 k-point) to 8 s (bands at 49 k-points) on 4 vCPUs, summing to 28 s.", "Together these used 7.7 vCPU-minutes."]}}